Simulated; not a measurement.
{"formula": "CaLaGa3O7", "space_group": "Cmm2", "property": "piezoelectric response", "method": {"name": "r²SCAN, from the Berry phases and stresses of strained cells, the Born charges and the vibrations at Γ, at 0 K", "program": "dft", "known_error": "In our tests of r²SCAN on three crystals like wurtzite, d₃₃ was 2 to 20% from the measured one, and a soft crystal's coefficients, or those whose electrons' and atoms' parts largely cancel, can be much further off."}, "notes": ["The remaining notes are on the crystal's structure and ground state.", "The gap in r²SCAN is typically 20 to 30% too narrow, by our tests."], "values": {"largest_longitudinal_e_C_per_m2": null, "largest_longitudinal_d_pC_per_N": null, "largest_shear_d_pC_per_N": null, "size_of_hydrostatic_d_pC_per_N": null, "largest_longitudinal_g_mV_m_per_N": null, "largest_thickness_coupling_k2_percent": null, "largest_shear_thickness_coupling_k2_percent": null, "largest_clamped_film_e31f_C_per_m2": null, "largest_harvesting_figure_GPa": null, "e_C_per_m2": null, "d_pC_per_N": null}, "structure": {"cell": {"a": 11.117, "b": 11.372, "c": 5.267}, "sites": [["Ca", "4d", 0.1589, 0, 0], ["La", "4e", 0, 0.3357, 0.0256], ["Ga", "4c", 0.25, 0.25, 0.5288], ["Ga", "4d", 0.3514, 0, 0.5524], ["Ga", "4e", 0, 0.14, 0.4822], ["O", "2a", 0, 0, 0.3125], ["O", "2b", 0, 0.5, 0.7105], ["O", "4d", 0.3608, 0, 0.2108], ["O", "4e", 0, 0.1399, 0.8239], ["O", "8f", 0.124, 0.2179, 0.3166], ["O", "8f", 0.2139, 0.3756, 0.733]], "relaxed_in": "r²SCAN", "starting_structure": "a calculated one from the Materials Project"}, "ground_state": {"method": "r²SCAN", "program": "dft", "energy_above_hull_meV_per_atom": 2, "magnetic_order": "none"}, "notes_on_the_results": {"notes": ["No reliable coefficients were found. A vibration at Γ is imaginary, at 26i cm⁻¹, so in r²SCAN the crystal would distort, unless zero-point motion or heat holds it. The response to a strain is given only at a minimum. That vibration's kinetic energy is 45% Ca and 43% O. Moving the atoms along the vibration at 26i cm⁻¹ would lower the space group to P2."]}, "run_times": {"this_property": ["r²SCAN DFPT Γ-point phonons, permittivity and Born charges with their ground state (24 atoms, 24 k-points, further k-points of its own for the field's response): 2.6 min on 4 vCPUs (AMD EPYC 9R45)."]}}